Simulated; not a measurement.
{"formula": "Hf3TiN", "space_group": "Pm-3m", "property": "relaxed structure and formation energy", "method": {"name": "r²SCAN", "program": "dft", "known_error": "On compounds other than oxides and halides in our tests, it missed measured formation enthalpies by 0.06 eV per atom and volumes by 1.6% on average. Its competing phases and elements may have used one too. Put on one zero, their energies agreed within 0.13 meV per atom in nine of ten, but about one magnetic run in fifty ended in another state."}, "notes": ["A learned potential took the relaxation's first steps, and DFT finished it. No distortion of lower symmetry was looked for, except any that an order of spins or orbitals brings, so the crystal may be unstable against one.", "The values with spin–orbit coupling rest on a further run, with no atom moved and the spins started along c. All the others leave it out.", "The hull is built from a list of measured and predicted phases of these elements, in the same method. Most of those were relaxed by a learned potential and then loosely by DFT, which in a few left the potential's cell as it was.", "In our tests the cohesive energies of 22 transition metals missed by 0.4 eV per atom on average, and a compound carries its elements' errors in proportion.", "The states at the Fermi level are averaged over about 0.1 eV.", "The formation energy is relative to hcp Hf, ω-Ti (lower in r²SCAN than its usual form) and N₂ molecules.", "Our list of phases has no other structure of this formula, so none was compared.", "r²SCAN can give a metal moments that are too large, or that the real one lacks, and can choose the wrong order."], "structure": {"cell": {"a": 4.442}, "sites": [["Hf", "3c", 0, 0.5, 0.5], ["Ti", "1a", 0, 0, 0], ["N", "1b", 0.5, 0.5, 0.5]], "relaxed_in": "r²SCAN", "before_relaxation": {"source": "a calculated one from the Alexandria database", "space_group": "Pm-3m", "cell": {"a": 4.449}, "sites": [["Hf", "3c", 0, 0.5, 0.5], ["Ti", "1a", 0, 0, 0], ["N", "1b", 0.5, 0.5, 0.5]]}}, "values": {"formation_energy_eV_per_atom": -0.771, "energy_above_hull_meV_per_atom": 101, "cohesive_energy_eV_per_atom": 6.48, "band_gap_eV": 0.0, "states_at_fermi_level_per_eV_per_atom": 0.56, "unenhanced_sommerfeld_coefficient_mJ_per_K2_per_mol_of_atoms": 1.33, "density_g_per_cm3": 11.32, "volume_Å3_per_atom": 17.53, "magnetic_order": "antiferromagnetic", "kind_of_order_is_decided_in_this_method": true, "net_moment_μB_per_formula_unit": 0.0, "formation_energy_with_spin_orbit_eV_per_atom": -0.777, "band_gap_with_spin_orbit_eV": 0.0, "states_at_fermi_level_with_spin_orbit_per_eV_per_atom": 0.52, "dimensions_of_bonding": 3, "is_polar": false, "nearest_neighbours_Å": {"Hf–N": 2.22, "Hf–Ti": 3.14}, "neighbours": {"Hf": "2 N at 2.22 Å (180° apart), 8 Hf at 3.14 Å and 4 Ti at 3.14 Å", "Ti": "12 Hf at 3.14 Å [cuboctahedron]", "N": "6 Hf at 2.22 Å [NHf₆ octahedron]"}, "lowest_mixture_of_other_formulas": [{"formula": "Hf6N", "space_group": "P-31c", "share_of_atoms": 0.467, "formation_energy_eV_per_atom": -0.611, "structure_is_from": "OQMD"}, {"formula": "HfTi2N", "space_group": "Cmmm", "share_of_atoms": 0.4, "formation_energy_eV_per_atom": -1.117, "structure_is_from": "OQMD"}, {"formula": "Hf3N", "space_group": "P6_322", "share_of_atoms": 0.133, "formation_energy_eV_per_atom": -1.051, "structure_is_from": "Alexandria"}], "energy_above_that_mixture_meV_per_atom": 101}, "run_times": {"relaxation_and_ground_state": ["The learned potential PET-MAD, first guess at the structure, which DFT may not use (5 atoms): 14 s on 4 vCPUs (Intel Xeon).", "r²SCAN single point, 9 runs: from 6 s (5 atoms, 500 k-points, light settings) to 26 s (10 atoms, 8×8×8 k-mesh, spin-polarised) on 4 vCPUs (AMD EPYC), summing to 2.0 min.", "r²SCAN relaxation, 2 runs (5 atoms, 500 k-points, spin-polarised, 4 steps): 13 to 16 s each on 4 vCPUs (AMD EPYC).", "r²SCAN single point (10 atoms, 250 k-points, spin-polarised, light settings): 77 s on 4 vCPUs (AMD EPYC).", "r²SCAN single point with band energies (10 atoms, 8×8×8 k-mesh, bands at 68 k-points, spin-polarised): 17 s on 16 vCPUs (AMD EPYC).", "r²SCAN single point with density of states (10 atoms, 5×5×5 k-mesh, 10×10×10 k-mesh for the density of states, spin-polarised): 21 s on 4 vCPUs (AMD EPYC).", "r²SCAN+SOC single point with density of states (10 atoms, 5×5×5 k-mesh, 10×10×10 k-mesh for the density of states): 2.5 min on 16 vCPUs (AMD EPYC).", "Together these used 62 vCPU-minutes."]}}